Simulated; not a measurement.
{"formula": "TiNbO4", "space_group": "P-1", "property": "orbital make-up of the electronic states", "method": {"name": "r²SCAN+U (U = 1.4 eV on Ti), with Löwdin's projections of the states", "program": "our DFT code", "known_error": "In our tests on eleven compounds of Cr to Ni, VASP's U, which acts on other orbitals than our DFT code's, gave the d states 1 to 9 points more of the valence edge, in one made the lowest empty state another band's, and moved the d states' centre up by up to 0.4 eV and the anion's p down by up to 0.6 in the five where those were compared, while another choice of orbitals often changes a share by 10 to 60% of itself."}, "notes": ["Our DFT code projects the states on free atoms' orbitals, made orthogonal by Löwdin's method, and our own script averages over energy, so counts and shares are approximate.", "A shell's centre is the mean energy of the middle 80% of its filled states, over all its element's atoms, and its marks are the means around their 10% and 90% points. Its count includes its share of the bonds, so a formally empty shell has one too.", "What a shell has below the lowest energy that is counted, as in the 2s bands of N, O and F, is left out, so its count can be short.", "Energies are from the valence-band top, and states are counted down to −12 eV. A shell may have gaps between its marks, so its centre is a mean and needn't be a level. Weight in a distant band can pull a mark far out, and the centre too.", "The U lowers the filled states of the shell that it acts on and raises the empty ones, so these figures depend on its size.", "The shares of the highest filled and the lowest empty state are means over any states that are degenerate with them. Those within 0.3 eV can differ, since a flatter band nearby can outweigh that state.", "The rest of the states lies in shells that aren't named, such as most elements' outer s, or in no orbital, as between the atoms. Most metals' empty p shells aren't projected on, so their neighbours' counts and shares take in part of that weight.", "The remaining notes are on the crystal's structure and ground state.", "r²SCAN+U can choose the wrong magnetic order, or give one to a crystal that really has none.", "A U can give moments to a compound with one d electron that really has none, as it does the metal SrVO₃, and VO₂, whose ions really pair.", "With a U, an order of the d orbitals can distort a crystal far more than it really does."], "caution": "The crystal's structure or ground state is in some doubt; see the notes after the results.", "structure": {"cell": {"a": 4.728, "b": 5.08, "c": 5.64, "alpha": 90.3, "beta": 91.18, "gamma": 90.65}, "sites": [["Ti", "2i", 0.0054, 0.2543, 0.1648], ["Nb", "2i", 0.4938, 0.2461, 0.6804], ["O", "2i", 0.228, 0.9049, 0.1162], ["O", "2i", 0.2383, 0.4125, 0.88], ["O", "2i", 0.2772, 0.4227, 0.3838], ["O", "2i", 0.2809, 0.9257, 0.6139]], "relaxed_in": "r²SCAN+U (U = 1.4 eV on Ti)", "starting_structure": "a calculated one from the Alexandria database"}, "values": {"filled_shells": {"Ti 3d": {"electrons_per_atom": 2.1, "centre_eV": -3.31, "lower_mark_eV": -6.8, "upper_mark_eV": -0.1}, "Nb 4d": {"electrons_per_atom": 2.5, "centre_eV": -6.2, "lower_mark_eV": -7.3, "upper_mark_eV": -3.8}, "O 2p": {"electrons_per_atom": 4.9, "centre_eV": -4.91, "lower_mark_eV": -7.0, "upper_mark_eV": -3.2}}, "shares_within_0.3_eV_of_the_valence_band_top_percent": {"Ti 3d": 81, "O 2p": 11, "Nb 4d": 7, "the rest": 2}, "shares_within_0.3_eV_of_the_conduction_band_bottom_percent": {"Nb 4d": 54, "Ti 3d": 33, "O 2p": 10, "the rest": 4}, "shares_of_the_highest_filled_state_percent": {"Ti 3d": 81, "O 2p": 17, "Nb 4d": 1, "the rest": 2}, "shares_of_the_lowest_empty_state_percent": {"Nb 4d": 61, "Ti 3d": 26, "O 2p": 7, "the rest": 6}}, "ground_state": {"method": "r²SCAN+U", "program": "our DFT code", "energy_above_hull_meV_per_atom": 0, "magnetic_order": "antiferromagnetic"}, "notes_on_the_results": {"notes": ["The remaining notes are on the crystal's structure and ground state.", "The crystal's relaxation began in space group P2/c with 12 atoms in the primitive cell, and didn't keep that symmetry.", "The electrons with a U may settle in several states, and this is the lowest that a search found in this cell."]}, "run_times": {"this_property": ["Our DFT code, r²SCAN+U single point with density of states (24 atoms, 90 k-points, 660-point k-mesh for the density of states, spin-polarised): 3.3 min on 16 vCPUs (AMD EPYC)."]}}